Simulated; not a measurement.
{"series": "Loss of a proton from Ni(II) with n × 5-aminotetrazolate, at a net charge of +2 − n", "what_changes": "the number of ligands, n", "about": "These values are gathered from the members' own records, and the series may have further members that aren't given here. A pair of members is compared in the methods that have both. The methods disagree on it if two put it in opposite orders, each by more than any stated margin, and it's otherwise too close to tell if one is within that margin. Signs are counted likewise. A percentage is null where the mean size is within the margin. Agreement between methods doesn't show that they're right.", "quantities": [{"quantity": "pKa, with 12 outer waters", "methods_and_checks": ["Single points in def2-TZVPD and SMD water, with any CCSD(T) in a local approximation (DLPNO) and near its basis limit, on B3LYP-D4's structures and vibrations of the lowest forms that a learned potential proposed, at 25 °C. Any CCSD(T) has ωB97M-V's outer waters. All methods share their arrangements, which scatter by about 6 kJ/mol a solute, so small differences between members may be chance. Against 183 pKa values of complexes and oxoacids that were measured, or follow from measured constants, ωB97M-V's values with 12 outer waters were 1.6 powers of ten off on average (26% of their mean size), with a mean error of −0.3. The other methods' average misses were: PBE0-D3(BJ) 2.2, r²SCAN-D4 2.6, CCSD(T) 2.1 (on 81). Between like-charged cases that differ only in the ion or the ligand, the 1548 changes were off by 55% of their measured mean size, and 90% of the 1221 of a power of ten or more had the right sign. Within one oxidation state, the 563 changes were off by 80% of their measured mean size, and 85% of the 362 of a power of ten or more had the right sign. The check of ωB97M-V, whose marks were 2 powers of ten, 50% and 85%, was missed. "], "members": [{"member": "n = 1", "note": "[Ni(CH₂N₅)(H₂O)₅]⁺ ⇌ [Ni(CH₂N₅)(OH)(H₂O)₄] + H⁺.", "ωB97M-V": 9.8, "PBE0-D3(BJ)": 8.0, "r²SCAN-D4": 7.2}, {"member": "n = 2", "note": "[Ni(CH₂N₅)₂(H₂O)₄] ⇌ [Ni(CH₂N₅)₂(OH)(H₂O)₃]⁻ + H⁺. Its record lists a doubt.", "ωB97M-V": 9.5, "PBE0-D3(BJ)": 9.6, "r²SCAN-D4": 8.5}], "agreement": {"margin": 0.5, "all methods": {"on_each_member's_sign": {"agree": 2, "disagree": 0}, "on_each_pair's_order": {"agree": 0, "disagree": 0, "too_close_to_tell": 1}}, "PBE0-D3(BJ) against ωB97M-V": {"on_each_member's_sign": {"agree": 2, "disagree": 0}, "on_each_pair's_order": {"agree": 0, "disagree": 0, "too_close_to_tell": 1}, "mean_difference": -0.85, "mean_absolute_difference_as_percent_of_the_mean_size": 9.8, "mean_absolute_difference_in_changes_between_members_as_percent_of_their_mean_size": null}, "r²SCAN-D4 against ωB97M-V": {"on_each_member's_sign": {"agree": 2, "disagree": 0}, "on_each_pair's_order": {"agree": 0, "disagree": 0, "too_close_to_tell": 1}, "mean_difference": -1.8, "mean_absolute_difference_as_percent_of_the_mean_size": 18.7, "mean_absolute_difference_in_changes_between_members_as_percent_of_their_mean_size": null}}}, {"quantity": "pKa, with no outer waters", "methods_and_checks": ["Single points in def2-TZVPD and SMD water, with any CCSD(T) in a local approximation (DLPNO) and near its basis limit, on B3LYP-D4's structures and vibrations of the lowest forms that a learned potential proposed, at 25 °C. Each species' form was chosen by ωB97M-V, allowing for outer waters, and so needn't be its lowest without them, or in another method. Against 184 pKa values of complexes and oxoacids that were measured, or follow from measured constants, ωB97M-V's values with no outer waters were 3.7 powers of ten off on average (61% of their mean size), with a mean error of −1.6. The other methods' average misses were: PBE0-D3(BJ) 3.7, r²SCAN-D4 3.6, LC-ωPBE-D3(BJ) 3.8, CCSD(T) 4.3 (on 98). Between like-charged cases that differ only in the ion or the ligand, the 1583 changes were off by 91% of their measured mean size, and 87% of the 1256 of a power of ten or more had the right sign. Within one oxidation state, the 564 changes were off by 118% of their measured mean size, and 85% of the 363 of a power of ten or more had the right sign. The check of ωB97M-V, whose marks were 2 powers of ten, 50% and 85%, was missed. "], "members": [{"member": "n = 1", "note": "[Ni(CH₂N₅)(H₂O)₅]⁺ ⇌ [Ni(CH₂N₅)(OH)(H₂O)₄] + H⁺.", "ωB97M-V": 10.7, "PBE0-D3(BJ)": 13.3, "r²SCAN-D4": 11.1, "LC-ωPBE-D3(BJ)": 13.4}, {"member": "n = 2", "note": "[Ni(CH₂N₅)₂(H₂O)₄] ⇌ [Ni(CH₂N₅)₂(OH)(H₂O)₃]⁻ + H⁺. Its record lists a doubt.", "ωB97M-V": 13.5, "PBE0-D3(BJ)": 15.2, "r²SCAN-D4": 14.1, "LC-ωPBE-D3(BJ)": 15.8}], "agreement": {"margin": 0.5, "all methods": {"on_each_member's_sign": {"agree": 2, "disagree": 0}, "on_each_pair's_order": {"agree": 1, "disagree": 0}}, "PBE0-D3(BJ) against ωB97M-V": {"on_each_member's_sign": {"agree": 2, "disagree": 0}, "on_each_pair's_order": {"agree": 1, "disagree": 0}, "mean_difference": 2.15, "mean_absolute_difference_as_percent_of_the_mean_size": 17.8, "mean_absolute_difference_in_changes_between_members_as_percent_of_their_mean_size": 32.1}, "r²SCAN-D4 against ωB97M-V": {"on_each_member's_sign": {"agree": 2, "disagree": 0}, "on_each_pair's_order": {"agree": 1, "disagree": 0}, "mean_difference": 0.5, "mean_absolute_difference_as_percent_of_the_mean_size": 4.1, "mean_absolute_difference_in_changes_between_members_as_percent_of_their_mean_size": 7.1}, "LC-ωPBE-D3(BJ) against ωB97M-V": {"on_each_member's_sign": {"agree": 2, "disagree": 0}, "on_each_pair's_order": {"agree": 1, "disagree": 0}, "mean_difference": 2.5, "mean_absolute_difference_as_percent_of_the_mean_size": 20.7, "mean_absolute_difference_in_changes_between_members_as_percent_of_their_mean_size": 14.3}}}]}